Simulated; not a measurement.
{"formula": "Ru2Br5Cl", "space_group": "Amm2", "property": "band gap", "method": {"name": "HSE06, without phonons or spin–orbit coupling, but for the values that name the coupling", "program": "dft", "known_error": "In our tests on 13 compounds of Ru, Rh or Os without moments, to which it gave under 2.3 eV, HSE06's gap was always wider than the measured one, by 0.35 eV on average."}, "notes": ["HSE06's band edges were sought on its k-mesh, at points where the ground state's bands lie at or near their edges, and where its own levels pointed to a narrower gap. So a place that symmetry doesn't fix is usually taken from those bands, and is only rough.", "The change that spin–orbit coupling makes to the gap is from HSE06 made self-consistent with it.", "Coordinates of k are in the reciprocal axes of the conventional cell."], "caution": "The crystal's structure or ground state is in some doubt; see the notes after the results.", "structure": {"cell": {"a": 5.792, "b": 11.183, "c": 6.366}, "sites": [["Ru", "4c", 0.2726, 0, 0], ["Br", "2a", 0, 0, 0.3072], ["Br", "4d", 0, 0.1519, 0.8426], ["Br", "4e", 0.5, 0.1613, 0.1667], ["Cl", "2b", 0.5, 0, 0.6946]], "relaxed_in": "r²SCAN+rVV10", "starting_structure": "a calculated one from the Open Quantum Materials Database"}, "values": {"band_gap_eV": 0.9, "gap_type": "indirect", "valence_top_at": "near k = (0, 0.26, 0.29)", "conduction_bottom_at": "zone-boundary point k = (0.5, 0, 0)", "least_direct_gap_eV": 1.21, "least_direct_gap_at": "zone-boundary point k = (0.5, 0, 0)", "band_gap_with_spin_orbit_eV": 0.91, "valence_top_with_spin_orbit_at": "near k = (0, 0.58, 0)", "least_direct_gap_with_spin_orbit_eV": 1.17}, "ground_state": {"method": "r²SCAN+rVV10", "program": "dft", "energy_above_hull_meV_per_atom": 3, "band_gap_eV": 0.0, "magnetic_order": "none"}, "notes_on_the_results": {"notes": ["The structure was relaxed as a metal's, since r²SCAN+rVV10 leaves it no gap.", "The remaining notes are on the crystal's structure and ground state.", "In our runs, under 1% of the halogen-rich crystals that began from a measured structure were metals without moments. So the real crystal may distort, split its valences or take moments, and have a gap, though HSE06 seldom opened one in such a metal's own structure."]}, "run_times": {"this_property": ["HSE06 single point with band energies, 2 runs (8 atoms, bands at 5 k-points): 10 s (48 k-points) and 26 s (90 k-points) on 16 vCPUs (Intel Xeon).", "HSE06 single point, 2 runs (8 atoms): 13 s (48 k-points) and 19 s (90 k-points) on 16 vCPUs (Intel Xeon).", "r²SCAN+SOC single point with band energies (8 atoms, 128 k-points, with a search for the band edges over many further k-points): 12 s on 16 vCPUs (Intel Xeon).", "HSE06+SOC single point with band energies (8 atoms, 48 k-points, bands at 3 k-points): 98 s on 16 vCPUs (Intel Xeon).", "r²SCAN single point, 2 runs (8 atoms): 8 s (48 k-points) and 23 s (432 k-points) on 4 vCPUs (Intel Xeon).", "r²SCAN single point with band energies, 2 runs (8 atoms, 216 k-points): 9 s (bands at 179 k-points) and 15 s (bands at 600 k-points) on 16 vCPUs.", "r²SCAN single point with band energies, 2 runs (8 atoms, 216 k-points): 17 s (bands at 8 k-points) and 21 s (bands at 30 k-points) on 4 vCPUs (Intel Xeon).", "Together these used 58 vCPU-minutes."]}}